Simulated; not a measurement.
{"what": "the Se 3d, Si 2p and O 1s XPS lines at a defect", "defect": "a dangling bond on N, backed by two Si", "passivant": "Se in place of the N", "place": "2.0 Å into the amorphous SiO₂ from interface 2, Si(001) under nitrided SiO₂", "stack": "nitrided SiO₂ on Si(001)", "series": ["XPS lines: one dangling bond's passivants (at H146, a dangling bond on N, backed by two Si) in a stack of nitrided SiO₂ on Si(001), by the passivant"], "model": "The clean cell has 262 atoms and is 12.2 × 12.2 Å in the plane. It repeats 18 Å of Si and 12 Å of amorphous SiO₂, with no vacuum. In the plane the Si has r²SCAN's lattice constant (a = 5.444 Å). The film is one small, fully bonded network of about 2.3 g/cm³, which stands in for the glass. It has six N atoms near interface 1 and three near interface 2, but its band edges and permittivity are taken as the pure oxide's. The channel's atoms with one, two and three bonds to O or N number 4, 4 and 2 at interface 1, and 4, 6 and 1 at interface 2. The cell is one of 48 networks that were annealed by switching bonds under a model of springs, with five H atoms on chosen sorts of site. The learned potential PET-MAD relaxed the lowest, and r²SCAN chose among eight for a low energy, a clean gap, a small field in the channel and a usual density. The cell was aged until 47 anneals and pushes with PET-MAD proposed nothing that r²SCAN put 0.01 eV lower. r²SCAN then relaxed its atoms and its period. A real interface has many local structures, and this is only one.", "method": "XPS binding energies by ΔSCF in VASP 6.6.1, with plane waves to 420 eV and PAW potentials, in the screened hybrid HSE06, the meta-GGA r²SCAN and the GGA PBEsol, each self-consistent. A binding energy is the total energy with one core electron taken from one atom, less the ground state's, with the atoms held. The valence electrons relax about the hole. The hole is spherical and has no spin, and the other core electrons are frozen, so there are no multiplets, spin–orbit splittings, satellites or widths. The structures were relaxed beforehand in our DFT code's HSE06. The runs have the one k-point (¼, ¼, ¼). The electron leaves the cell, and the hole's periodic images are removed by this study's own solution of Komsa and Pasquarello's model, with the layers' calculated optical permittivities. That leaves a lone hole at its nearest interface, with the thick layer on each side going on for ever, and with any layer of under 8.5 Å between them as it is. No layer has free carriers. The defect has the lowest form that a search found near its site, from starts that were built by rule or proposed by learned potentials. It's named as it was built, and its bonds show what it became. Only a few of the added and near atoms have a hole. Most near ones were picked for a bond to an added atom or for the largest change of their potential in our DFT code, so they aren't typical. Each charge has the spin that a search for lower electronic states found in our DFT code, and keeps it with the hole. Of the charges that stayed at the defect, those given are up to three that HSE06 has lowest as the Fermi level crosses the gap of Si, with the one at its top, and the neutral one of a bare O vacancy. None under −4 was tried, and those over +4 only for some impurities and added protons. The defect's own images are removed by that model too, with static permittivities, and its cell is lined up with the clean stack at the far atoms. The PAW files are H, N, O, Se_GW and Si_GW. VASP's warning from BRMIX comes once, as a charged cell's run starts from neutral atoms' densities, and is harmless there. Where mixing didn't settle, a run went on by direct minimisation, and any error from FEXCP is that first try's.", "known_errors": "Against measurements, this study's HSE06 values (r²SCAN's at metals) were off on average by 0.32 eV (28.4%) in 55 shifts of atoms at interfaces or defects (with the right sign in 50 of the 51 of 0.3 eV or more), 0.33 eV (12.1%) in 16 shifts between layers (with the right sign in 16 of the 16 of 0.3 eV or more) and 0.42 eV (42% of a typical shift of 1 eV) in 38 lines counted from another element's or from a metal's Fermi level. Our marks are 25% with nine right signs in ten for each of the first two groups, and 0.5 eV for the third. By those, the first misses. Without GeO₂'s values, whose miss led us to change Ge's PAW file, the first group was 0.29 eV (26.6%) off, and the first misses. 49 more measured values have no calculated one. A measured peak's assignment to a bonding is itself often inferred, and some were measured on another shell, as Ga's and Ge's 3d. Of the shifts in the first two groups, Si's 36 were 0.20 eV (10.8%) off; O's 12 were 0.50 eV (32.1%) off. As a test of the frozen core, HSE06's shifts between gas molecules were set against all-electron ΔSCF in PySCF: Se 3d was, in one shift, 0.06 eV (2%) too small; Si 2p was, on average over 5 shifts, 0.26 eV (12%) too large; O 1s was, on average over 15 shifts, 0.02 eV (1%) off. In r²SCAN, a cell of twice the area moved six shifts in three clean stacks by up to 0.04 eV (4% of a shift of 1 eV), and a 4 × 4 mesh of k-points by up to 0.01. A shift between two layers includes this model's interface dipole. Its error can only be judged from the band offsets, which have the functional's own error too. Over this study's defects the size checks average 0.02, 0.03 and 0.07 eV at charges 0, ±1 and ±2 (about 9, 3 and 6% of the initial-state changes), though far-reaching forms have none. At ±3 and ±4, where few have one, the correction for the defect's images averages 0.4 eV (25%). No higher charge has one, so those are the least sure. ", "conventions": "A shift is positive where the binding energy is higher, and counts from a layer's mean line in the clean stack: Si 2p from that of the Si and O 1s from that of the amorphous SiO₂. A mean line is that of the layer's regular inner atoms, with their mean initial state and the mean screening of up to three of them. A shift's initial-state part is that of the core's Kohn–Sham level in the ground state, and its final-state part is the rest, which comes from how the hole is screened. Each binding energy is calculated as a difference from the same line in a gas, and put on an absolute scale by the measured Si 2p at 107.3 eV in SiH₄ (as given in Ozaki, arXiv:1607.05544, 2016) and O 1s at 539.9 eV in H₂O (as given in Huang, J. Chem. Theory Comput., 20, 7990, 2024). A shift uses no measured value. The valence edge of Si is its bulk's, at the layer's middle in the clean stack, in each functional's own bands, and a crystal's includes spin–orbit coupling. Its distance from this cell's last filled level is our DFT code's, with r²SCAN's for PBEsol. A measurement from the Fermi level is higher by that level's height over the edge. An IAO charge is an atom's charge in our DFT code's intrinsic atomic orbitals, in HSE06, without the hole. Atoms keep their numbers in the clean stack. A depth counts from the plane that divides two layers, which an interface's own atoms can lie on either side of. Both interfaces are Si(001) under nitrided SiO₂. Added atoms follow the last. A change is an atom's binding energy with the defect, less its own in the clean stack. Places in Å count from the defect's centre, with z across the layers.", "mean_lines_of_the_clean_stack": [{"line": "Si 2p", "layer": "Si", "inner_atoms": 90, "of_which_a_hole_counts_in_the_mean": 1, "shift_eV": "the zero", "Si 2p binding energy from the valence edge of Si, eV": {"HSE06": 99.14, "r²SCAN": 99.28, "PBEsol": 99.6}, "standard_deviation_of_their_initial_state_shifts_in_PBEsol_eV": 0.07, "slope_of_the_layer's_initial_state_shifts_along_z_in_PBEsol_eV_per_nm": 0.01, "part of the line that is screening by the other layers, in the continuum model, eV": 0.02}, {"line": "Si 2p", "layer": "amorphous SiO₂", "inner_atoms": 15, "of_which_a_hole_counts_in_the_mean": 3, "shift_eV": {"HSE06": 4.03, "r²SCAN": 4.15, "PBEsol": 3.76}, "Si 2p binding energy from the valence edge of Si, eV": {"HSE06": 103.17, "r²SCAN": 103.43, "PBEsol": 103.36}, "standard_deviation_of_their_initial_state_shifts_in_PBEsol_eV": 0.15, "slope_of_the_layer's_initial_state_shifts_along_z_in_PBEsol_eV_per_nm": -0.05, "part of the line that is screening by the other layers, in the continuum model, eV": -0.24}, {"line": "O 1s", "layer": "amorphous SiO₂", "inner_atoms": 36, "of_which_a_hole_counts_in_the_mean": 3, "shift_eV": "the zero", "O 1s binding energy from the valence edge of Si, eV": {"HSE06": 532.2, "r²SCAN": 532.53, "PBEsol": 532.69}, "standard_deviation_of_their_initial_state_shifts_in_PBEsol_eV": 0.14, "slope_of_the_layer's_initial_state_shifts_along_z_in_PBEsol_eV_per_nm": -0.05, "part of the line that is screening by the other layers, in the continuum model, eV": -0.22}], "the_same_atoms_in_the_clean_stack": [{"atom": "Si170", "place": "1.6 Å into the amorphous SiO₂ from interface 2", "bonds_angstrom": {"O193": 1.617, "O259": 1.619, "O237": 1.632, "N145": 1.707}, "iao_charge": 1.75, "Si 2p shift, eV": {"HSE06": 3.35, "r²SCAN": 3.46, "PBEsol": 3.09}, "parts_of_PBEsol's_shift_eV": {"initial_state": 1.26, "final_state": 1.83}}, {"atom": "Si167", "place": "2.2 Å into the amorphous SiO₂ from interface 2", "bonds_angstrom": {"O257": 1.605, "O261": 1.627, "O224": 1.634, "N145": 1.703}, "iao_charge": 1.76, "Si 2p shift, eV": {"HSE06": 3.41, "r²SCAN": 3.53, "PBEsol": 3.16}, "parts_of_PBEsol's_shift_eV": {"initial_state": 1.23, "final_state": 1.93}}, {"atom": "O237", "place": "0.9 Å into the amorphous SiO₂ from interface 2", "bonds_angstrom": {"Si170": 1.632, "Si8": 1.645}, "bond_angles_degrees": [149], "iao_charge": -0.9, "O 1s shift, eV": {"HSE06": -0.81, "r²SCAN": -0.81, "PBEsol": -0.81}, "parts_of_PBEsol's_shift_eV": {"initial_state": 0.06, "final_state": -0.87}}], "with_the_defect": [{"charge": "0", "net_spin_moment_mu_B": 0, "Fermi levels at which our DFT code's HSE06 has it lowest of the charges that stayed at the defect, in eV over the valence edge of Si where that layer comes nearest, in a gap of 1.13 eV": [0.0, 1.13], "place": "2.1 Å into the amorphous SiO₂ from interface 2", "new_bonds_angstrom": {"Si167–Se263": 2.22, "Si170–Se263": 2.22}, "atoms_with_a_hole": [{"atom": "Se263", "which": "added", "place": "2.1 Å into the amorphous SiO₂ from interface 2", "bonds_angstrom": {"Si167": 2.222, "Si170": 2.223}, "bond_angles_degrees": [105], "iao_charge": -0.36, "Se 3d binding energy from the valence edge of Si, less that of gaseous H₂Se from the vacuum, eV": {"HSE06": -8.19, "r²SCAN": -7.96, "PBEsol": -7.74}}, {"atom": "Si170", "which": "bonded to the added Se", "place": "1.7 Å into the amorphous SiO₂ from interface 2", "bonds_angstrom": {"O193": 1.613, "O259": 1.615, "O237": 1.626, "Se263": 2.223}, "iao_charge": 1.54, "Si 2p shift, eV": {"HSE06": 3.35, "r²SCAN": 3.44, "PBEsol": 3.06}, "parts_of_PBEsol's_shift_eV": {"initial_state": 1.57, "final_state": 1.49}, "change_eV": {"HSE06": 0.0, "r²SCAN": -0.02, "PBEsol": -0.02}, "parts_of_PBEsol's_change_eV": {"initial_state": 0.31, "final_state": -0.33}}, {"atom": "Si167", "which": "bonded to the added Se", "place": "2.2 Å into the amorphous SiO₂ from interface 2", "bonds_angstrom": {"O257": 1.596, "O261": 1.615, "O224": 1.628, "Se263": 2.222}, "iao_charge": 1.57, "Si 2p shift, eV": {"HSE06": 3.36, "r²SCAN": 3.47, "PBEsol": 3.09}, "parts_of_PBEsol's_shift_eV": {"initial_state": 1.51, "final_state": 1.58}, "change_eV": {"HSE06": -0.05, "r²SCAN": -0.06, "PBEsol": -0.07}, "parts_of_PBEsol's_change_eV": {"initial_state": 0.28, "final_state": -0.35}}, {"atom": "O237", "which": "3.2 Å from the defect's centre", "place": "0.9 Å into the amorphous SiO₂ from interface 2", "bonds_angstrom": {"Si170": 1.626, "Si8": 1.653}, "bond_angles_degrees": [153], "iao_charge": -0.89, "O 1s shift, eV": {"HSE06": -0.69, "r²SCAN": -0.69, "PBEsol": -0.71}, "parts_of_PBEsol's_shift_eV": {"initial_state": 0.26, "final_state": -0.97}, "change_eV": {"HSE06": 0.12, "r²SCAN": 0.12, "PBEsol": 0.1}, "parts_of_PBEsol's_change_eV": {"initial_state": 0.2, "final_state": -0.1}}], "near_atoms_angstrom": {"Se263": [0.0, 0.0, 0.0], "Si167": [1.83, 1.26, -0.09], "Si170": [0.76, -2.04, 0.44], "O188": [-0.31, 1.56, 2.5], "O242": [-2.55, 0.4, 1.5], "O259": [0.74, -2.73, -1.02], "O261": [1.66, 2.13, -1.45], "O256": [-1.48, 0.84, -2.55], "O257": [3.13, 0.35, -0.11], "O224": [1.89, 2.23, 1.21], "O193": [-0.3, -2.86, 1.34], "O237": [2.18, -2.06, 1.22], "O217": [-2.82, -1.58, -0.36], "O231": [0.24, -1.11, -3.12], "Si4": [-1.72, 0.81, 2.84], "Si154": [-3.5, -0.31, 0.4], "Si9": [1.27, 1.94, 2.71]}, "PBEsol's initial-state changes of the near atoms' lines, with no hole, eV": {"Si167 2p": 0.28, "Si170 2p": 0.31, "O188 1s": -0.01, "O242 1s": -0.17, "O259 1s": 0.14, "O261 1s": 0.06, "O256 1s": -0.1, "O257 1s": 0.15, "O224 1s": 0.21, "O193 1s": 0.12, "O237 1s": 0.2, "O217 1s": 0.0, "O231 1s": 0.04, "Si4 2p": -0.05, "Si154 2p": -0.04, "Si9 2p": 0.07}}], "agreement_of_the_functionals_on_the_changes": {"margin": 0.1, "all methods": {"on_each_atom's_sign": {"agree": 0, "disagree": 0, "too_close_to_tell": 3}, "on_each_pair's_order": {"agree": 2, "disagree": 0, "too_close_to_tell": 1}}, "r²SCAN against HSE06": {"on_each_atom's_sign": {"agree": 1, "disagree": 0, "too_close_to_tell": 2}, "on_each_pair's_order": {"agree": 2, "disagree": 0, "too_close_to_tell": 1}, "mean_difference": -0.01, "mean_absolute_difference_as_percent_of_the_mean_size": null, "mean_absolute_difference_in_changes_between_atoms_as_percent_of_their_mean_size": 11.8}, "PBEsol against HSE06": {"on_each_atom's_sign": {"agree": 0, "disagree": 0, "too_close_to_tell": 3}, "on_each_pair's_order": {"agree": 2, "disagree": 0, "too_close_to_tell": 1}, "mean_difference": -0.02, "mean_absolute_difference_as_percent_of_the_mean_size": null, "mean_absolute_difference_in_changes_between_atoms_as_percent_of_their_mean_size": 0.0}}, "median minutes for one hole on 32 CPUs, with each functional starting from the last one's orbitals": {"PBEsol": 4.4, "r²SCAN": 5.4, "HSE06": 23.0}, "run_times": ["single points of the ground state in VASP, in PBEsol, then r²SCAN, then HSE06, 2 runs (261 to 262 atoms): 2,719 to 2,934 s each on 32 vCPUs (AMD EPYC).", "single points with a core hole in VASP, in PBEsol, then r²SCAN, then HSE06, 14 runs (261 to 262 atoms): 1,127 to 2,740 s each on 32 vCPUs (AMD EPYC, Intel Xeon)."]}